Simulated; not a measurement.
{"formula": "C2H6N4S", "space_group": "P-1", "property": "band gap under pressure", "method": {"name": "r²SCAN+rVV10, from cells of slightly less and more volume with the shape and atoms relaxed, at 0 K", "program": "dft", "known_error": "In our tests of r²SCAN on nine mostly stiff crystals without moments, the gap's dE/d ln V was on average 1.0 eV from the measured one and its dE/dP 7 meV per GPa, though a soft crystal's error per GPa can be many times that."}, "notes": ["Its molecules, chains or layers are only weakly bound to one another, so the modulus, and any slope per GPa, is rough.", "The remaining notes are on the crystal's structure and ground state.", "In a crystal of molecules, the gap in r²SCAN+rVV10 was typically 35 to 45% narrower than by G₀W₀ in our tests."], "caution": "The crystal's structure or ground state is in some doubt; see the notes after the results.", "values": {"gap_slope_with_pressure_meV_per_GPa": -134, "gap_slope_with_log_volume_eV": 1.6, "least_direct_gap_slope_with_log_volume_eV": 1.62, "hydrostatic_bulk_modulus_GPa": 12.0}, "structure": {"cell": {"a": 6.637, "b": 6.971, "c": 12.408, "alpha": 91.53, "beta": 104.4, "gamma": 103.35}, "sites": [["C", "2i", 0.0273, 0.4893, 0.3184], ["C", "2i", 0.0452, 0.011, 0.1838], ["C", "2i", 0.2481, 0.0715, 0.5567], ["C", "2i", 0.2899, 0.6003, 0.0334], ["H", "2i", 0.2114, 0.8974, 0.6825], ["H", "2i", 0.2033, 0.4135, 0.8925], ["H", "2i", 0.2022, 0.2213, 0.6873], ["H", "2i", 0.2435, 0.7798, 0.5637], ["H", "2i", 0.2416, 0.3008, 0.0179], ["H", "2i", 0.2367, 0.3591, 0.5738], ["H", "2i", 0.2431, 0.7454, 0.894], ["H", "2i", 0.2863, 0.9559, 0.4131], ["H", "2i", 0.2793, 0.2041, 0.4151], ["H", "2i", 0.3083, 0.8926, 0.0198], ["H", "2i", 0.3318, 0.4935, 0.1867], ["H", "2i", 0.3725, 0.7497, 0.1868], ["N", "2i", 0.1324, 0.0571, 0.8127], ["N", "2i", 0.1411, 0.5646, 0.7465], ["N", "2i", 0.2371, 0.9038, 0.6055], ["N", "2i", 0.226, 0.2301, 0.6097], ["N", "2i", 0.2328, 0.4233, 0.9768], ["N", "2i", 0.2985, 0.7623, 0.9784], ["N", "2i", 0.2841, 0.0806, 0.4557], ["N", "2i", 0.342, 0.616, 0.1445], ["S", "2i", 0.2633, 0.5655, 0.4078], ["S", "2i", 0.2946, 0.107, 0.1825]], "relaxed_in": "r²SCAN+rVV10", "starting_structure": "a measured one from the Crystallography Open Database"}, "ground_state": {"method": "r²SCAN+rVV10", "program": "dft", "energy_above_hull_meV_per_atom": 41, "band_gap_eV": 4.76, "magnetic_order": "none"}, "notes_on_the_results": {"notes": ["With 2% less and more volume (steps of 0.02 in ln V), and the shape and atoms relaxed, the pressure changes by +0.26 and −0.22 GPa, which is a bulk modulus of 12.0 GPa. Each 1% of volume changes a by 0.63%, b by 0.18% and c by 0.05%, and the angles too.", "The r²SCAN+rVV10 gap changes by −33 meV when squeezed and by +32 meV when stretched, so dE/d ln V is 1.60 eV and dE/dP is −133.6 meV per GPa.", "The least direct gap changes by −35 meV when squeezed and by +30 meV when stretched, so its dE/d ln V is 1.62 eV and its dE/dP is −134.5 meV per GPa.", "The remaining notes are on the crystal's structure and ground state.", "Another structure of this formula, a measured one (COD 2016488) in space group C2/c, made of separate C₂H₆N₄S molecules, lies 6 meV per atom below the crystal."]}, "run_times": {"this_property": ["r²SCAN+rVV10 relaxation in a fixed cell, 11 runs (52 atoms, 80 k-points): from 32 s (1 step) to 1.8 min (7 steps) on 16 vCPUs (Intel Xeon), summing to 14 min.", "r²SCAN+rVV10 single point with band energies, 3 runs (52 atoms, 24 k-points): from 24 s to 35 s (both of those: bands at 63 k-points) on 16 vCPUs (Intel Xeon), summing to 89 s.", "Together these used 4.2 vCPU-hours."]}}